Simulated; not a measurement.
{"material": "amorphous Si₆₃Li₂₅Na₁₂ oxide", "nominal_atomic_percent": {"Li": 10.22, "Na": 4.91, "O": 59.1, "Si": 25.77}, "how_its_cells_were_made": "The learned potential PET-MAD-S 1.6 cooled 6 melts of about 100 atoms (starting temperature 3900 to 4300 K) at 110 to 120 K/ps, with its pressure corrected to DFT's, to 45% of their starting temperature, and then to 300 K in a few ps. VASP, in r²SCAN+rVV10 without spin, then relaxed each glass's atoms and volume at 0 K. Springs kept the hot anions from pairing. So fast a quench leaves more disorder than a real glass has, and the composition may really crystallise or unmix.", "cell": "Number 5 of 6. One cell's values scatter about the glass's.", "atoms_in_the_cell": {"Li": 10, "Na": 6, "O": 60, "Si": 26}, "structure": {"method": "A learned potential's quench, last relaxed in r²SCAN+rVV10 by our DFT code.", "cubic_cell_side_angstrom": 11.148, "positions_angstrom": {"Li": [[10.6, 3.97, 3.13], [7.58, 2.85, 3.98], [2.71, 3.47, 4.24], [6.24, 9.52, 6.55], [1.37, 2.26, 6.0], [2.43, 3.16, 1.31], [11.14, 8.65, 10.73], [6.99, 0.27, 2.38], [1.86, 6.3, 9.39], [2.51, 0.95, 8.1]], "Na": [[4.06, 5.35, 0.45], [9.43, 7.18, 1.75], [3.37, 4.15, 8.13], [4.62, 1.38, 10.77], [9.89, 6.8, 4.57], [10.38, 6.19, 7.98]], "O": [[10.94, 5.77, 2.6], [1.94, 5.38, 4.02], [2.3, 3.94, 6.15], [11.07, 0.01, 0.44], [6.53, 7.74, 5.59], [8.08, 9.92, 7.25], [11.0, 4.97, 5.75], [10.63, 9.8, 7.77], [1.59, 10.29, 9.18], [8.55, 10.91, 1.28], [1.85, 9.07, 6.94], [4.29, 1.99, 8.6], [5.69, 7.89, 10.04], [9.33, 8.66, 0.12], [4.44, 10.18, 10.89], [6.57, 3.14, 7.74], [6.7, 9.3, 0.8], [0.76, 8.51, 4.62], [10.53, 9.72, 2.69], [6.32, 1.88, 2.97], [3.31, 8.67, 9.37], [4.71, 5.8, 5.68], [5.27, 1.61, 6.09], [4.56, 10.56, 5.0], [2.69, 0.97, 6.24], [1.95, 7.36, 2.29], [6.66, 4.18, 5.27], [0.87, 2.74, 4.04], [4.24, 2.67, 1.39], [9.23, 3.56, 4.32], [1.72, 6.62, 6.28], [0.9, 2.51, 11.06], [0.84, 0.04, 4.27], [10.42, 2.46, 6.51], [6.12, 6.15, 3.52], [6.49, 0.55, 8.14], [2.02, 9.16, 0.43], [10.29, 1.18, 2.67], [1.39, 4.5, 9.28], [5.6, 8.76, 3.48], [3.79, 1.67, 3.89], [0.74, 1.86, 8.53], [4.65, 3.98, 3.6], [7.89, 10.45, 9.9], [3.24, 9.64, 2.77], [8.76, 4.38, 6.83], [2.12, 4.9, 1.44], [10.13, 3.28, 9.2], [9.81, 9.98, 5.26], [9.49, 7.66, 6.6], [1.63, 1.26, 2.0], [2.54, 0.46, 10.84], [8.18, 7.83, 3.43], [3.81, 6.07, 9.32], [3.39, 8.22, 4.96], [9.13, 1.0, 8.3], [6.62, 5.76, 7.42], [4.94, 7.81, 7.55], [0.61, 7.78, 9.08], [4.29, 7.93, 1.08]], "Si": [[4.39, 7.52, 9.08], [7.94, 11.06, 8.42], [5.48, 5.02, 4.47], [11.06, 9.85, 4.24], [5.67, 6.77, 6.58], [1.24, 0.99, 0.45], [8.17, 9.7, 0.16], [2.84, 8.5, 1.66], [10.3, 2.07, 8.09], [3.98, 0.93, 5.35], [0.89, 9.13, 8.26], [9.52, 9.21, 6.71], [7.15, 4.34, 6.84], [10.1, 10.99, 1.76], [2.79, 9.97, 10.32], [9.85, 3.8, 5.74], [5.56, 1.84, 7.68], [0.61, 3.19, 9.6], [4.18, 9.31, 4.05], [1.39, 5.81, 2.51], [6.72, 7.64, 3.92], [4.84, 2.47, 2.85], [0.66, 1.36, 3.33], [1.94, 8.1, 5.68], [1.49, 5.16, 5.57], [5.3, 8.85, 0.14]]}}, "density": {"method": "The volume that VASP's r²SCAN+rVV10 gave after the learned potential's quench.", "known_error": "It was 4% from the measured density (root mean square) in 45 oxide glasses and dense films.", "g_per_cm3": 2.27}, "thermal_conductivity": {"method": "Calculated by the harmonic theory of Allen and Feldman, in r²SCAN+rVV10 without spin, by our plane-wave PAW DFT code. That relaxed the cell's atoms again at its volume, to 0.003 eV/Å, and found its force constants by perturbation theory, at 500 eV and Γ. They were interpolated to 4×4×4 wavevectors, with the long-ranged forces of the Born charges. A mode's diffusivity sums its couplings to the others by the heat flux, and we gave that sum's delta function a Gaussian's standard deviation of 1.3 meV, which is four spacings of the lower half of the modes. The modes have Bose–Einstein statistics, and the structure is frozen at every temperature. Anharmonicity, the long free paths of sound waves, any electrons' heat and a film's interfaces are left out.", "known_error": "It usually reads low, and it failed its check on films. For about 55 bulk oxide glasses at room temperature, it gave a median 0.8 of the measured value, and 0.65 to 1.1 for eight in ten. About a quarter of those were measured as diffusivities, which we multiplied by our own heat capacities. For 19 oxide and nitride films the median was 0.8 too, but that range was 0.5 to 1.6, and it predicted the changes between one laboratory's films no better than assuming none. In–Zn and In–Ga–Zn oxides read 0.45 to 0.75, and no oxide of Hf or Zr could be checked. Other temperatures are nearly unchecked, and the cold values can be much lower still, as Si₃N₄'s was at 100 K.", "at_300_k_w_per_m_k": 0.84, "along_x_y_and_z_at_300_k_w_per_m_k": [0.789, 0.834, 0.898], "by_temperature_w_per_m_k": {"100 K": 0.415, "150 K": 0.581, "200 K": 0.696, "250 K": 0.778, "300 K": 0.84, "400 K": 0.925, "500 K": 0.978, "600 K": 1.01}}, "dielectric_response": {"method": "Perturbation theory in r²SCAN+rVV10 by our DFT code, on a shifted 2×2×2 mesh, with the ions' part from the harmonic modes at Γ. One soft mode can dominate that part in a cell.", "known_error": "These weren't themselves checked against measurements. In 356 oxide cells both constants were a median 2% above those of a method in VASP, whose static constant erred by about 25% against measured oxides. That one was 1.6 to 1.8 times too high for five of nine films with much La or Zr, and only 0.4 to 0.6 of the four highest measured constants, those of Nb₂O₅, SrTa₂O₆, LaLuO₃ and a bismuth borate.", "electronic_dielectric_constant": 2.23, "static_dielectric_constant": 5.68, "mean_born_charges_e": {"Li": 1.04, "Na": 1.07, "O": -1.59, "Si": 3.03}}, "run_times": ["r²SCAN+rVV10 relaxation, perturbation theory with a field and Allen–Feldman sums in our DFT code (102 atoms): 605 s on 16 vCPUs (AMD EPYC)."]}